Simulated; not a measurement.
{"material": "amorphous SiO₂/largely crystalline HfO₂ with an oxide layer of 75% Dy and 25% Lu", "family": "dipole layers between amorphous silica and largely crystalline hafnia", "design": {"dopant": "Dy", "codopant": "Lu", "share": 25}, "added_cations_1e14_per_cm2": {"Dy": 5.44, "Lu": 1.81}, "method": "Learned potentials made this structure. NEP89 quenched the two films, and PET-MAD relaxed them, and then, with every mass set to 25 u, melted the middle of the stack at 5000 K, held it at 3200 K for 4.5 ps, cooled it to 1400 K in 9 ps and then to 100 K, and relaxed it. r²SCAN in our DFT code at 500 eV (PAW, Γ point, dipole correction) then relaxed it for up to 12 steps, towards 0.12 eV/Å. Atoms tagged 0 stayed where the potentials put them, and those tagged 2 moved as one body. The undoped stacks' and crystalline oxides' values were calculated beforehand in our DFT code, with the same PAW files. A threshold shift is the vacuum step of a blank, which is the same stack with a layer of HfO₂, less this stack's. The learned potential is poor for open 4f shells, so it melted Y in place of Dy, and only the DFT relaxation tells the two apart. There Dy is trivalent, with its 4f electrons held in the core, so their levels are left out of the gap.", "check_against_measurements": "This method missed its check: for six elements, differences between mean shifts were 0.32 V off, where 0.25 was allowed and predicting no change gives 0.44. That supports a large change's direction, and not its size. The other quantities are unchecked. Measured with Dy alone, in other stacks: about −0.25 V from a 1 nm cap, of which an unknown share reached the interface (Van Elshocht et al., Journal of Vacuum Science and Technology B 27, 209, 2009). No measured shift was compared for Lu.", "limits": "There is no silicon channel, gate metal or fixed charge, and the layer was put at the interface by hand. The potentials have no explicit long-range electrostatics. PET-MAD's energies favour large dipoles more than r²SCAN's do, so it probably exaggerates differences between layers. The slab's free faces can set its gap. The melt's height is fixed by an assumed volume for each oxide, which the added thickness mostly repeats.", "note": "This is one small glass. Its step scatters from glass to glass by 0.6 to 1.2 V, depending on the layer, so only the mean of many is a prediction. A state's shares are as our DFT code divides it among the atoms, and another division would give other shares.", "caution": "Some of these results are doubtful; see the notes after them.", "zero_of_the_shifts": "The blank only adds HfO₂ to HfO₂, which should shift nothing, yet its vacuum step lies 0.26 ± 0.05 V from that of the stack with no layer, for an unknown cause. So the zero of these shifts is unsure by about that much, and those from the blank were mostly more negative than the measured ones.", "threshold_shift_of_all_cells_V": {"mean": -0.38, "standard_error": 0.07, "cells": 128, "mean_from_the_stack_with_no_layer": -0.116}, "r2SCAN": {"vacuum_step_hafnia_less_silica_eV": -0.894, "slab_gap_eV": 4.258, "highest_filled_state_shares": {"O": 0.84, "Si": 0.01, "Hf": 0.01, "Dy": 0.01, "Lu": 0.12}, "lowest_empty_state_shares": {"O": 0.48, "Si": 0.01, "Hf": 0.47, "Dy": 0.04, "Lu": 0.0}, "threshold_shift_V": -0.208, "largest_force_left_eV_per_angstrom": 0.105, "dopants": {"Dy": {"effective_coordination_number": 5.03, "oxygen_bond_angstrom": 2.268, "share_of_its_oxygens_on_Si": 0.39, "share_of_its_oxygens_on_Hf": 0.7}, "Lu": {"effective_coordination_number": 5.76, "oxygen_bond_angstrom": 2.202, "share_of_its_oxygens_on_Si": 0.73, "share_of_its_oxygens_on_Hf": 0.36}}, "Si_O_Si_bridges": 41, "oxygens_on_one_Si": 15, "O_O_bonds": 0}, "structure_from_the_learned_potentials": {"cell_angstrom": [10.5, 10.5, 29.0], "elements": "O Si O Si O O Si Si O Si O Si O O O O Si O O O O Si Si O O O Si O O O O O Si O O O O Si O O O O Si O O Si Si Si O O O Si O O Si O O O O O O Si Si O O O O O Si Si Si Si O O O O O Hf O Hf O Hf O O O O Hf O O O Hf O O O Hf Hf O O O O O Hf O O O Hf O O O O O Hf Hf Hf Hf Hf Hf O O Hf O O O O Hf Hf O Hf O O Hf O Hf O O O O Hf Hf Hf O O O O Dy Lu O O O O Lu O O Dy Dy Dy Dy O O O O O Dy O", "tags": "11000111100000111010100001100110101010001001010000001100100111111111110012121112111122121221121111122122122212211212212221221212222211112212121111111111111111111111", "positions_angstrom": [[6.572, 9.189, 12.084], [7.341, 3.735, 10.792], [5.775, 4.204, 5.436], [0.482, 7.724, 6.08], [7.397, 4.171, 7.446], [2.791, 3.612, 9.835], [5.737, 10.129, 10.987], [9.194, 6.789, 13.866], [1.304, 1.949, 11.377], [7.151, 4.893, 5.999], [1.87, 5.605, 8.315], [2.647, 4.184, 8.325], [4.549, 8.046, 6.337], [10.038, 4.964, 7.311], [7.04, 2.711, 9.549], [6.668, 5.173, 10.349], [6.206, 6.58, 9.768], [0.224, 9.252, 5.535], [7.438, 7.671, 9.679], [6.677, 8.81, 7.45], [6.881, 3.172, 12.207], [1.114, 0.074, 5.988], [10.056, 5.0, 5.68], [2.691, 8.866, 8.241], [0.391, 0.531, 7.356], [2.868, 5.921, 12.004], [0.53, 0.665, 10.796], [0.072, 7.45, 7.655], [1.223, 1.496, 5.207], [10.197, 6.032, 9.814], [9.798, 6.21, 12.415], [8.544, 4.627, 5.175], [2.867, 9.273, 9.761], [0.797, 4.043, 5.199], [10.393, 10.284, 12.012], [3.434, 2.932, 5.491], [6.85, 10.221, 9.754], [5.918, 7.465, 6.968], [4.088, 4.281, 7.59], [10.306, 6.548, 5.197], [2.45, 7.97, 10.646], [8.363, 1.619, 7.541], [0.286, 5.98, 8.336], [0.137, 7.847, 14.006], [2.669, 10.062, 6.041], [5.8, 9.673, 15.68], [9.507, 0.617, 8.163], [7.537, 9.067, 8.796], [5.611, 6.534, 8.261], [2.092, 7.518, 6.028], [8.942, 9.605, 8.268], [4.738, 3.371, 6.394], [8.931, 4.059, 10.916], [9.918, 1.073, 9.686], [7.131, 2.637, 7.931], [1.788, 3.089, 7.453], [7.7, 5.969, 13.603], [5.706, 2.26, 7.164], [6.842, 6.506, 6.032], [9.201, 10.04, 17.528], [1.763, 10.361, 10.123], [10.034, 5.198, 11.202], [2.051, 3.356, 11.255], [5.068, 7.086, 10.872], [9.425, 6.255, 15.492], [3.758, 8.247, 12.871], [4.385, 9.627, 10.17], [5.255, 0.855, 11.885], [3.585, 7.293, 11.579], [3.557, 4.939, 13.094], [1.808, 2.898, 5.815], [3.081, 8.616, 6.675], [2.12, 0.85, 13.9], [2.043, 8.999, 23.821], [7.201, 1.057, 18.437], [5.544, 8.997, 23.816], [0.183, 4.845, 17.925], [1.082, 2.994, 18.033], [1.532, 9.437, 15.603], [3.794, 2.6, 23.383], [3.915, 0.045, 18.029], [4.007, 6.306, 19.492], [5.542, 5.447, 15.668], [2.71, 2.65, 19.149], [3.796, 4.069, 21.992], [7.296, 4.068, 22.001], [3.907, 4.168, 16.072], [2.052, 6.556, 23.765], [1.971, 10.433, 20.114], [0.293, 4.072, 22.004], [7.293, 2.595, 23.387], [8.287, 8.256, 14.061], [8.412, 7.998, 19.43], [9.043, 6.555, 23.772], [3.603, 0.989, 19.684], [0.045, 10.338, 19.021], [2.323, 2.842, 16.357], [10.246, 2.531, 16.436], [4.979, 2.927, 14.956], [2.047, 3.748, 23.812], [7.298, 1.343, 21.801], [8.845, 4.69, 16.85], [3.802, 6.597, 21.806], [0.286, 1.346, 21.806], [5.587, 5.267, 20.197], [5.546, 5.186, 22.289], [0.291, 9.318, 22.007], [7.296, 6.596, 21.81], [7.967, 3.477, 15.563], [3.792, 9.317, 22.0], [9.042, 3.746, 23.82], [8.21, 2.105, 19.736], [5.612, 6.931, 16.935], [3.795, 7.848, 23.393], [1.034, 1.138, 15.562], [0.293, 7.851, 23.4], [9.044, 5.187, 22.296], [4.276, 5.212, 17.838], [5.545, 1.303, 23.753], [7.294, 7.848, 23.397], [3.792, 1.342, 21.801], [6.367, 9.21, 17.171], [7.296, 9.315, 22.002], [5.545, 6.553, 23.766], [7.027, 9.549, 19.101], [0.292, 2.599, 23.391], [8.806, 0.032, 20.153], [5.545, 10.431, 22.284], [0.296, 6.598, 21.815], [9.042, 8.999, 23.825], [2.042, 10.435, 22.289], [5.541, 3.745, 23.813], [7.35, 6.312, 19.677], [7.44, 6.07, 17.586], [10.149, 1.924, 19.13], [5.764, 7.618, 19.152], [2.042, 1.307, 23.757], [9.042, 10.435, 22.29], [2.65, 9.295, 17.296], [2.047, 5.188, 22.29], [3.692, 7.632, 17.634], [9.04, 1.304, 23.764], [9.035, 5.341, 20.194], [5.526, 10.452, 20.186], [9.954, 8.573, 16.01], [6.636, 4.183, 14.044], [0.881, 8.485, 18.245], [6.903, 0.164, 14.96], [2.166, 5.728, 20.025], [8.114, 3.479, 18.338], [6.141, 7.376, 13.234], [5.672, 8.088, 15.184], [2.953, 5.032, 14.584], [4.246, 1.319, 13.716], [0.242, 6.542, 19.512], [8.269, 1.413, 16.452], [1.63, 9.168, 13.325], [1.302, 0.619, 17.543], [9.754, 0.297, 14.921], [5.095, 5.391, 13.047], [3.196, 3.425, 12.465], [0.902, 4.426, 11.511], [8.382, 10.165, 13.178], [4.334, 10.282, 15.429]]}, "structure_after_r2SCAN": {"cell_angstrom": [10.5, 10.5, 29.0], "elements": "O Si O Si O O Si Si O Si O Si O O O O Si O O O O Si Si O O O Si O O O O O Si O O O O Si O O O O Si O O Si Si Si O O O Si O O Si O O O O O O Si Si O O O O O Si Si Si Si O O O O O Hf O Hf O Hf O O O O Hf O O O Hf O O O Hf Hf O O O O O Hf O O O Hf O O O O O Hf Hf Hf Hf Hf Hf O O Hf O O O O Hf Hf O Hf O O Hf O Hf O O O O Hf Hf Hf O O O O Dy Lu O O O O Lu O O Dy Dy Dy Dy O O O O O Dy O", "tags": "11000111100000111010100001100110101010001001010000001100100111111111110012121112111122121221121111122122122212211212212221221212222211112212121111111111111111111111", "positions_angstrom": [[6.599, 9.263, 12.026], [7.367, 3.748, 10.773], [5.775, 4.204, 5.436], [0.482, 7.724, 6.08], [7.397, 4.171, 7.446], [2.789, 3.606, 9.826], [5.772, 10.188, 10.931], [9.269, 6.87, 13.799], [1.259, 2.013, 11.387], [7.151, 4.893, 5.999], [1.87, 5.605, 8.315], [2.647, 4.184, 8.325], [4.549, 8.046, 6.337], [10.038, 4.964, 7.311], [7.05, 2.721, 9.542], [6.696, 5.191, 10.343], [6.226, 6.586, 9.752], [0.224, 9.252, 5.535], [7.459, 7.674, 9.669], [6.677, 8.81, 7.45], [6.907, 3.154, 12.172], [1.114, 0.074, 5.988], [10.056, 5.0, 5.68], [2.691, 8.866, 8.241], [0.391, 0.531, 7.356], [2.909, 5.98, 11.904], [0.59, 0.714, 10.731], [0.072, 7.45, 7.655], [1.223, 1.496, 5.207], [10.192, 6.039, 9.801], [9.847, 6.274, 12.36], [8.544, 4.627, 5.175], [2.915, 9.377, 9.725], [0.797, 4.043, 5.199], [10.509, 10.256, 11.905], [3.434, 2.932, 5.491], [6.894, 10.265, 9.712], [5.918, 7.465, 6.968], [4.088, 4.281, 7.59], [10.306, 6.548, 5.197], [2.471, 8.175, 10.746], [8.363, 1.619, 7.541], [0.286, 5.98, 8.336], [0.199, 7.961, 13.897], [2.669, 10.062, 6.041], [5.958, 9.728, 15.564], [9.507, 0.617, 8.163], [7.537, 9.067, 8.796], [5.611, 6.534, 8.261], [2.092, 7.518, 6.028], [8.942, 9.605, 8.268], [4.738, 3.371, 6.394], [8.958, 4.069, 10.91], [9.932, 1.102, 9.666], [7.131, 2.637, 7.931], [1.788, 3.089, 7.453], [7.79, 6.01, 13.571], [5.706, 2.26, 7.164], [6.842, 6.506, 6.032], [9.406, 10.13, 17.384], [1.873, 10.546, 10.002], [10.055, 5.217, 11.192], [2.06, 3.387, 11.256], [5.08, 7.145, 10.799], [9.587, 6.336, 15.396], [3.88, 8.238, 12.879], [4.456, 9.669, 10.065], [5.238, 0.919, 11.777], [3.634, 7.364, 11.553], [3.621, 5.004, 12.994], [1.808, 2.898, 5.815], [3.081, 8.616, 6.675], [2.271, 0.886, 13.739], [2.334, 9.078, 23.597], [7.458, 1.155, 18.278], [5.834, 9.076, 23.593], [0.45, 4.918, 17.728], [1.306, 3.063, 17.845], [1.683, 9.523, 15.421], [4.085, 2.679, 23.159], [4.19, 0.218, 17.818], [4.271, 6.439, 19.338], [5.638, 5.537, 15.482], [2.987, 2.771, 18.894], [4.087, 4.148, 21.768], [7.586, 4.147, 21.777], [4.03, 4.268, 15.957], [2.343, 6.635, 23.542], [2.27, 10.542, 19.885], [0.584, 4.151, 21.781], [7.584, 2.674, 23.164], [8.334, 8.303, 13.929], [8.737, 8.035, 19.169], [9.334, 6.634, 23.549], [3.899, 1.122, 19.476], [0.331, 10.411, 18.828], [2.456, 2.906, 16.117], [10.381, 2.646, 16.274], [5.091, 2.994, 14.891], [2.338, 3.827, 23.589], [7.588, 1.422, 21.578], [9.096, 4.681, 16.659], [4.093, 6.676, 21.583], [0.577, 1.425, 21.583], [5.854, 5.349, 19.981], [5.837, 5.266, 22.065], [0.582, 9.397, 21.784], [7.587, 6.675, 21.587], [8.108, 3.506, 15.421], [4.083, 9.396, 21.777], [9.332, 3.826, 23.597], [8.48, 2.18, 19.566], [5.829, 6.969, 16.788], [4.086, 7.928, 23.17], [1.158, 1.233, 15.366], [0.584, 7.93, 23.177], [9.334, 5.266, 22.073], [4.481, 5.338, 17.68], [5.836, 1.382, 23.529], [7.584, 7.927, 23.173], [4.083, 1.422, 21.578], [6.618, 9.329, 17.01], [7.586, 9.394, 21.779], [5.836, 6.632, 23.543], [7.347, 9.616, 18.911], [0.583, 2.678, 23.167], [9.095, 0.096, 19.958], [5.835, 10.51, 22.06], [0.586, 6.677, 21.592], [9.332, 9.078, 23.601], [2.333, 10.514, 22.066], [5.832, 3.824, 23.59], [7.635, 6.359, 19.445], [7.638, 6.089, 17.377], [10.411, 2.0, 18.942], [6.066, 7.709, 18.988], [2.333, 1.386, 23.534], [9.333, 10.514, 22.067], [2.983, 9.46, 17.013], [2.337, 5.267, 22.067], [3.952, 7.792, 17.511], [9.33, 1.384, 23.54], [9.327, 5.421, 19.985], [5.816, 10.536, 19.971], [10.226, 8.598, 15.979], [6.73, 4.23, 13.979], [1.118, 8.587, 17.999], [6.947, 0.275, 14.776], [2.435, 5.816, 19.842], [8.348, 3.594, 18.217], [6.213, 7.408, 13.14], [5.841, 8.156, 15.074], [3.046, 5.149, 14.491], [4.381, 1.366, 13.666], [0.516, 6.624, 19.285], [8.423, 1.45, 16.271], [1.737, 9.208, 13.182], [1.528, 0.722, 17.319], [9.862, 0.384, 14.774], [5.167, 5.405, 12.907], [3.227, 3.477, 12.429], [0.93, 4.472, 11.522], [8.509, 10.181, 13.075], [4.421, 10.234, 15.365]]}, "notes_on_the_results": {"known_limit": "Where our DFT code holds a lanthanide's 4f shell in the core, it uses pslibrary's PAW files with an added f projector. That projector was set by agreement with VASP, so a repeat in VASP isn't wholly independent. "}, "run_times": ["melt and quench of 2 cells with the learned potential PET-MAD, 64 runs (164 atoms): 1,991 to 6,834 s each on 4 vCPUs (AMD EPYC, Intel Xeon).", "r²SCAN relaxation in our DFT code, 128 runs (164 atoms): 151 to 884 s each on 16 vCPUs (AMD EPYC, Intel Xeon).", "HSE06 single point in our DFT code, 4 runs (164 atoms): 485 to 964 s each on 16 vCPUs (AMD EPYC, Intel Xeon)."]}